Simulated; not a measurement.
{"formula": "MgV2O6", "space_group": "C2/m", "property": "relaxed structure and ground state", "method": {"name": "LDA", "program": "dft", "in_general": "The crystal is relaxed with density functional theory in a plane-wave PAW code, using LDA, the local density approximation, with spin. DFT starts from a learned potential's guess (PET-MAD or PET-OMat) where that lies near the starting structure, and from the starting structure too where the guess goes far. A few collinear magnetic orders are tried wherever a moment survives, and the relaxation keeps the starting symmetry unless such an order lowers it. All this is at 0 K, for perfectly ordered crystals, without zero-point energy, spin–orbit coupling, a Hubbard U or long-range dispersion forces.", "caveats": ["Its PAW files were made for PBE, and in tests two programs' LDA formation energies typically differed by 0.01 eV per atom, and by 0.02 in oxides."]}, "values": {"volume_Å3_per_atom": 10.47, "density_g_per_cm3": 3.92, "formation_energy_eV_per_atom": -2.746, "band_gap_eV": 2.55, "least_direct_gap_eV": 2.57, "magnetic_order": "none"}, "structure": {"cell": {"a": 9.139, "b": 3.45, "c": 6.548, "beta": 114.11}, "sites": [["Mg", "2a", 0, 0, 0], ["V", "4i", 0.1849, 0, 0.6457], ["O", "4i", 0.0262, 0, 0.7109], ["O", "4i", 0.3098, 0, 0.4389], ["O", "4i", 0.345, 0, 0.8885]], "relaxed_in": "LDA", "starting_structure": "a measured one from the Crystallography Open Database", "before_relaxation": {"space_group": "C2/m", "cell": {"a": 9.279, "b": 3.502, "c": 6.731, "beta": 111.77}, "sites": [["Mg", "2a", 0, 0, 0], ["V", "4i", 0.1949, 0, 0.6564], ["O", "4i", 0.0393, 0, 0.7236], ["O", "4i", 0.307, 0, 0.4348], ["O", "4i", 0.3483, 0, 0.8867]]}}, "measured": ["Measured at an unlisted temperature: a = 9.279 Å, b = 3.502 Å, c = 6.731 Å and β = 111.77° (Ng and Calvo, Canadian Journal of Chemistry 50, 3619, 1972; COD 1522587). The relaxed volume is 7.2% smaller. In the measured cell, the relaxed fractional coordinates put every atom within 0.12 Å of its measured place."], "notes_on_the_results": {"notes": ["Relaxed MgV₂O₆: space group C2/m, 9 atoms in the primitive cell, 10.47 Å³ per atom, 3.92 g/cm³", "Neighbours: Mg has 6 O (2 at 2.00 and 4 at 2.16 Å) [MgO₆ octahedron, angles 74 to 106°]. V has 6 O (4 at 1.66 to 1.82 and 2 at 2.10 to 2.34 Å) [VO₆ octahedron, uneven bonds, angles 73 to 106°]. O1 has 2 V at 1.67 and 2.34 Å and 1 Mg at 2.00 Å. O2 has 3 V (2 at 1.82 and 1 at 2.10 Å, the nearest two 143° apart). O3 has 1 V at 1.66 Å and 2 Mg at 2.16 Å. The shortest V–V distance is 3.13 Å, Mg–V 3.35 Å and Mg–Mg 3.45 Å.", "DFT ends in this structure both from the starting structure and from a learned potential's guess.", "Formation energy: −2.746 eV per atom, from hcp Mg (space group P6_3/mmc), bcc V (space group Im-3m) and O₂ molecules.", "Magnetism: no moments survive from a start with parallel spins.", "Band gap (LDA): 2.55 eV, indirect, from a point near k = (0.53, 0.37, 0.31) to the zone-boundary point k = (0, 0, 0.5). The least direct gap is 2.57 eV, at a point near k = (0.54, 0.37, −0.65). Here k is in the reciprocal axes of the conventional cell."]}, "run_times": {"this_calculation": ["LDA single point, 3 runs (9 atoms): from 6 s (80 k-points, spin-polarised) to 6 s (450 k-points) on 4 vCPUs (AMD EPYC), summing to 18 s.", "LDA relaxation, 3 runs (9 atoms): from 4 s (108 k-points, 2 steps) to 13 s (80 k-points, 16 steps) on 4 vCPUs (AMD EPYC), summing to 22 s.", "LDA single point with band energies, 3 runs (9 atoms, 108 k-points): from 4 s (bands at 40 k-points) to 7 s (bands at 180 k-points) on 4 vCPUs (AMD EPYC), summing to 17 s.", "Together these used 3.8 vCPU-minutes."]}}